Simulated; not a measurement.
{"formula": "NaTlW2O8", "space_group": "P2/c", "property": "electric field gradients and quadrupole couplings", "method": {"name": "r²SCAN", "program": "dft", "known_error": "In our tests on 74 crystals, 83 quadrupole couplings of various elements lay typically 10% from the measured ones, and within 25% four times in five, though small ones can be far off."}, "notes": ["The gradients are for atoms at rest. Vzz is the tensor's principal value of largest size. A coupling is the size of eQVzz/h, for the isotope's tabulated quadrupole moment Q (Stone, IAEA, INDC(NDS)-0833, 2021). A site's number counts its element's sites in the structure's order.", "Spin–orbit coupling is left out, which can move the gradients at and beside Tl and W. In our tests it moved some heavy elements' by next to nothing, and Bi's in Bi₂Se₃ by over half.", "We haven't compared a gradient at Tl and W with measurement, so the known error doesn't cover it.", "The remaining notes are on the crystal's structure and ground state.", "The gap in r²SCAN is typically 20 to 30% too narrow, by our tests."], "caution": "Some of these results are doubtful; see the notes after them.", "structure": {"cell": {"a": 10.223, "b": 5.893, "c": 5.072, "beta": 91.35}, "sites": [["Na", "2e", 0, 0.1794, 0.25], ["Tl", "2f", 0.5, 0.2055, 0.25], ["W", "4g", 0.2494, 0.3212, 0.7603], ["O", "4g", 0.1367, 0.134, 0.6229], ["O", "4g", 0.1631, 0.4047, 0.0652], ["O", "4g", 0.3617, 0.4048, 0.4661], ["O", "4g", 0.3754, 0.124, 0.8917]], "relaxed_in": "r²SCAN", "starting_structure": "a guess, made by putting other elements into another crystal's structure, and relaxing or resizing it with learned potentials"}, "values": {"sites": {"Na": {"Vzz_1e21_V_per_m2": -0.59, "asymmetry": 0.21, "Vzz_axis": "at 48° to its shortest bond (to O)", "isotope": "23Na", "quadrupole_coupling_size_MHz": 1.48, "highest_NQR_line_MHz": 0.747}, "Tl": {"Vzz_1e21_V_per_m2": -15.4, "asymmetry": 0.99}, "W": {"Vzz_1e21_V_per_m2": 14.4, "asymmetry": 0.97}, "O1": {"Vzz_1e21_V_per_m2": -2.51, "asymmetry": 0.31, "isotope": "17O", "quadrupole_coupling_size_MHz": 1.55, "highest_NQR_line_MHz": 0.458}, "O2": {"Vzz_1e21_V_per_m2": 2.79, "asymmetry": 0.49, "isotope": "17O", "quadrupole_coupling_size_MHz": 1.73, "highest_NQR_line_MHz": 0.498}, "O3": {"Vzz_1e21_V_per_m2": 7.51, "asymmetry": 0.6, "isotope": "17O", "quadrupole_coupling_size_MHz": 4.65, "highest_NQR_line_MHz": 1.31}, "O4": {"Vzz_1e21_V_per_m2": -4.94, "asymmetry": 0.54, "isotope": "17O", "quadrupole_coupling_size_MHz": 3.06, "highest_NQR_line_MHz": 0.872}}}, "ground_state": {"method": "r²SCAN", "program": "dft", "energy_above_hull_meV_per_atom": 0, "magnetic_order": "none"}, "notes_on_the_results": {"notes": ["Where the asymmetry is near 1, Vzz's sign and axis say little."]}, "run_times": {"this_property": ["r²SCAN single point with electric field gradients (24 atoms, 140 k-points): 21 s on 16 vCPUs (Intel Xeon)."]}}